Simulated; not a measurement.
{"material": "amorphous Ge₂₁S₇₉", "nominal_atomic_percent": {"Ge": 21.0, "S": 79.0}, "how_its_cells_were_made": "A learned potential (a NEP) cooled 6 melts of about 100 atoms (starting temperature 1200 K) at 0.7 K/ps, under 0.3 GPa, and another, PET-MAD, annealed them. VASP, in r²SCAN+rVV10 without spin, then relaxed each glass's atoms and volume at 0 K. The melts were cooled under a load, which was chosen to bring six trial glasses near their measured densities. So fast a quench leaves more disorder than a real glass has, and the composition may really crystallise or unmix.", "cell": "Number 6 of 6. One cell's values scatter about the glass's.", "atoms_in_the_cell": {"Ge": 21, "S": 79}, "structure": {"method": "A learned potential's quench, last relaxed in r²SCAN+rVV10 by our DFT code.", "cubic_cell_side_angstrom": 14.094, "positions_angstrom": {"Ge": [[13.54, 0.78, 11.38], [3.66, 0.1, 3.3], [12.86, 11.65, 12.3], [6.0, 1.96, 12.61], [10.33, 9.81, 13.74], [5.01, 11.64, 9.56], [0.6, 5.45, 3.29], [7.3, 9.16, 0.67], [2.13, 12.41, 11.9], [11.3, 13.67, 4.87], [13.55, 11.42, 6.11], [14.08, 5.92, 11.61], [2.65, 6.18, 9.75], [5.44, 4.81, 11.25], [11.53, 3.68, 11.8], [8.69, 3.79, 12.45], [10.34, 10.45, 5.65], [1.19, 6.18, 6.57], [4.09, 13.48, 0.45], [3.04, 11.48, 6.87], [12.87, 8.17, 5.03]], "S": [[2.17, 12.55, 3.93], [0.17, 3.29, 3.77], [3.17, 11.6, 13.71], [7.37, 11.37, 0.29], [11.75, 10.89, 7.33], [10.65, 8.32, 5.1], [5.17, 8.58, 0.39], [7.16, 6.73, 7.51], [6.08, 1.34, 5.92], [10.57, 11.81, 3.91], [5.14, 13.66, 5.6], [3.67, 13.65, 7.11], [9.23, 8.77, 8.98], [7.76, 11.69, 11.34], [13.97, 1.3, 9.22], [13.67, 7.65, 7.06], [11.17, 1.1, 3.21], [11.46, 9.97, 11.84], [6.63, 9.12, 3.89], [9.54, 3.27, 5.12], [13.85, 10.07, 4.35], [8.77, 8.29, 13.32], [7.2, 10.94, 4.62], [7.47, 5.52, 11.78], [1.32, 0.31, 12.46], [1.59, 4.46, 12.16], [2.16, 6.34, 4.57], [11.04, 0.04, 8.29], [0.95, 7.48, 10.33], [9.39, 11.68, 0.52], [5.25, 6.53, 0.34], [8.34, 5.12, 8.13], [13.44, 13.55, 5.46], [4.44, 6.77, 10.93], [5.29, 13.98, 12.75], [3.15, 6.44, 7.62], [4.34, 10.11, 8.06], [1.17, 3.06, 5.56], [3.29, 12.99, 10.07], [5.32, 13.07, 2.27], [3.94, 2.32, 3.72], [12.91, 2.32, 12.86], [5.44, 3.37, 9.52], [0.87, 7.16, 0.34], [13.19, 6.8, 13.46], [11.89, 13.38, 11.32], [4.52, 2.67, 5.65], [7.31, 5.51, 4.45], [9.79, 2.78, 10.78], [8.12, 8.47, 2.61], [4.83, 5.69, 2.2], [12.81, 6.63, 3.4], [6.75, 2.09, 10.46], [1.0, 11.27, 7.72], [1.41, 5.37, 1.2], [3.36, 11.07, 4.69], [12.57, 4.97, 10.31], [9.29, 5.11, 4.19], [2.64, 0.78, 1.34], [10.39, 7.17, 9.56], [9.3, 1.81, 3.68], [13.47, 10.03, 0.79], [6.59, 13.04, 8.75], [11.67, 9.24, 1.38], [9.98, 0.32, 6.58], [8.22, 11.93, 9.37], [10.46, 4.75, 13.43], [7.29, 8.04, 9.09], [4.53, 3.57, 12.9], [8.21, 10.58, 6.37], [2.07, 4.07, 10.19], [6.38, 4.55, 2.82], [13.11, 12.03, 0.4], [12.08, 1.84, 8.67], [6.06, 10.48, 11.17], [0.14, 4.22, 6.9], [7.8, 2.31, 13.85], [0.62, 10.9, 11.33], [10.24, 5.87, 7.94]]}}, "density": {"method": "The volume that VASP's r²SCAN+rVV10 gave after the learned potential's quench.", "known_error": "It was about 4% under the measured density in 32 chalcogenide glasses and films.", "g_per_cm3": 2.41}, "thermal_conductivity": {"method": "Calculated by the harmonic theory of Allen and Feldman, in r²SCAN+rVV10 without spin, by our plane-wave PAW DFT code. That relaxed the cell's atoms again at its volume, to 0.003 eV/Å, and found its force constants by perturbation theory, at 300 eV and Γ. They were interpolated to 4×4×4 wavevectors, with the long-ranged forces of the Born charges. A mode's diffusivity sums its couplings to the others by the heat flux, and we gave that sum's delta function a Gaussian's standard deviation of 0.65 meV, which is four spacings of the lower half of the modes. The modes have Bose–Einstein statistics, and the structure is frozen at every temperature. Anharmonicity, the long free paths of sound waves, any electrons' heat and a film's interfaces are left out.", "known_error": "It usually reads low, and it failed its check on changes. For about 35 chalcogenide glasses and films at room temperature, it gave a median of about 0.75 of the measured value, and 0.6 to 1.15 for eight in ten. Most bulk selenides read about 0.7, as did Ge₂Sb₂Te₅, the best-measured film, while one laboratory's films and two Te-rich glasses mostly read high. It followed the changes among bulk Ge–Ga–Se glasses, but among like tellurides it did worse than assuming none. Other temperatures are unchecked, and many such glasses soften or crystallise below 600 K.", "at_300_k_w_per_m_k": 0.175, "along_x_y_and_z_at_300_k_w_per_m_k": [0.187, 0.156, 0.183], "by_temperature_w_per_m_k": {"100 K": 0.143, "150 K": 0.159, "200 K": 0.167, "250 K": 0.172, "300 K": 0.175, "400 K": 0.179, "500 K": 0.181, "600 K": 0.181}}, "dielectric_response": {"method": "Perturbation theory in r²SCAN+rVV10 by our DFT code, on one shifted k-point, with the ions' part from the harmonic modes at Γ. One soft mode can dominate that part in a cell.", "known_error": "These weren't checked against measurements, and defect levels in a quenched cell's gap can inflate them. In 99 chalcogenide cells the electronic constant was a median 6% above that of a method in VASP, and the static one 9%.", "electronic_dielectric_constant": 4.33, "static_dielectric_constant": 5.44, "mean_born_charges_e": {"Ge": 2.48, "S": -0.66}}, "run_times": ["r²SCAN+rVV10 relaxation, perturbation theory with a field and Allen–Feldman sums in our DFT code (100 atoms): 564 s on 16 vCPUs (AMD EPYC)."]}